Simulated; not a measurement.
{"formula": "Ba2PdTeO6", "space_group": "C2/m", "property": "refractive index and optical absorption", "method": {"name": "r²SCAN by independent particles, moved to HSE06's gap, without excitons, local fields, phonons or spin–orbit coupling", "program": "dft", "known_error": "We have no test on magnets, and in our tests on 54 other crystals with direct gaps over 1.2 eV, it missed the refractive index measured below the gap by 3% on average."}, "notes": ["Spin–orbit coupling, which is left out, may change the gap and this spectrum.", "The onsets share the error of HSE06's gap. In our one test on a magnet of a 4d or 5d metal HSE06's gap was about 2 eV wider than the measured one, and in 44 magnetic insulators of 3d metals it missed by 0.7 eV on average.", "The remaining notes are on the crystal's structure and ground state.", "r²SCAN can choose the wrong magnetic order, or give one to a crystal that really has none."], "caution": "Some of these results are doubtful; see the notes after them.", "structure": {"cell": {"a": 10.289, "b": 5.895, "c": 10.599, "beta": 111.39}, "sites": [["Ba", "4i", 0.1272, 0, 0.3828], ["Ba", "4i", 0.2729, 0, 0.8452], ["Pd", "4i", 0.4143, 0, 0.214], ["Te", "2a", 0, 0, 0], ["Te", "2d", 0, 0.5, 0.5], ["O", "4i", 0.2023, 0, 0.0623], ["O", "4i", 0.3803, 0, 0.6043], ["O", "8j", 0.0088, 0.2274, 0.135], ["O", "8j", 0.1148, 0.2702, 0.6219]], "relaxed_in": "r²SCAN", "starting_structure": "a calculated one from the Alexandria database"}, "values": {"refractive_index_at_long_wavelengths": 2.08, "electronic_permittivity": 4.32, "refractive_index_at_589_nm": 2.17, "refractive_index_at_589_nm_by_polarisation": {"along b": 2.13, "at 3° from a": 2.18, "nearly perpendicular to the ab plane": 2.2}, "birefringence_at_long_wavelengths": 0.062, "birefringence_at_589_nm": 0.072, "abbe_number": null, "onset_of_direct_absorption_at_1_per_μm_eV": 2.62, "onset_above_band_gap_eV": 0.2, "onset_of_direct_absorption_at_10_per_μm_eV": 3.68, "direct_absorption_at_589_nm_per_μm": 0, "efficiency_of_an_ideal_solar_cell_0.5_μm_thick_by_direct_absorption_percent": 9.2}, "ground_state": {"method": "r²SCAN", "program": "dft", "energy_above_hull_meV_per_atom": 62, "magnetic_order": "antiferromagnetic"}, "notes_on_the_results": {"notes": ["Every transition is moved up by 1.30 eV, which makes the least direct gap 2.59 eV, as in HSE06. The band gap in HSE06 is 2.42 eV, and without phonons nothing is absorbed between the two.", "The transition across r²SCAN's least direct gap is forbidden or nearly so: its Kane energy 2|p|²/m is under 0.01 eV. No transition at that point up to 3.0 eV higher has a mean Kane energy of 1 eV.", "Some polarisation reaches 1 per μm at 2.60 eV, and at 2.70 eV all of them do, a spread of 0.10 eV. The first polarisation lies at 39° from a and the last at 9° from c, 81° apart.", "Up to 10 eV, the mean ε₂, smoothed by 0.1 eV, has peaks of 0.73 at 3.0 eV, 2.4 at 4.1 eV, 2.8 at 4.7 eV and 2.3 at 6.6 eV.", "The mean index rises by 0.1354 from 656 to 486 nm, for an Abbe number of 8.7, which doesn't count, since the crystal absorbs at or near those wavelengths.", "Sunlight (AM1.5G) offers 7.2 mA/cm² above the band gap of 2.42 eV, of which a film 500 nm thick on a mirror, with no reflection at its front, absorbs 4.7 by direct transitions. With only the radiative loss of a perfect absorber with that gap, a film's efficiency would be 9.2%. That is as uncertain as the absorption near the edge.", "The shift exceeds the gap that it corrects, so the strength of the absorption near the edge is uncertain. Where that absorption is strong, the index is uncertain too, even at long wavelengths. In a magnet one shift for all transitions is crude, and those within an ion's own shell, which colour many such crystals, are missing. If p, d or f levels of Te form a band edge, spin–orbit coupling mixes them, which can brighten a weak or forbidden transition, though not one that parity forbids, and can shrink the spread between polarisations.", "The remaining notes are on the crystal's structure and ground state.", "The crystal's relaxation began in space group R-3m with 20 atoms in the primitive cell, and didn't keep that symmetry.", "Without a U, the gap in r²SCAN of a compound with moments on an open d shell can be several times too narrow."]}, "run_times": {"this_property": ["HSE06 single point with band energies (40 atoms, 12 k-points, bands at 8 k-points, spin-polarised): 74 s on 32 vCPUs (AMD EPYC).", "r²SCAN single point with independent-particle optics (40 atoms, 80 k-points, 365 bands, k·p interpolation between the k-points, spin-polarised): 3.3 min on 16 vCPUs (AMD EPYC).", "r²SCAN single point with independent-particle optics (40 atoms, 80 k-points, 1 k-point for the optics, 112 empty bands, spin-polarised): 2.0 min on 16 vCPUs (AMD EPYC).", "Together these used 2.1 vCPU-hours."]}}